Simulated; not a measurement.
{"material": "amorphous Be₂Y₂O₅ on 4H-SiC", "family": "amorphous insulators on GaN and silicon carbide", "design": {"channel": "4H-SiC", "host": "Y", "guest": "Be", "share": 0.5, "nitrogen": 0}, "what": "one periodic stack of amorphous Be₂Y₂O₅ and 4H-SiC(0001), with two interfaces", "formula": "Be24Y24C120H24O72Si120", "method": "Quenched from the melt with the learned potential PET-MAD, and partly relaxed in r²SCAN with the channel's inner planes held. The barriers use this stack's line-up, HSE06 edges for the channel, and dielectric-dependent PBE0 edges for the vibrating glass. The channel is two mirrored halves, whose backs are capped with hydrogen and face each other across a gap.", "check_against_measurements": {"summary": "Barriers for holes were compared with 18 photoemission values from three groups, mostly of simple oxides on GaN. A change of insulator within one group's values was 0.63 eV off, against 1.03 eV for predicting no change, but among the metal oxides alone it was hardly better than predicting no change. Barriers for electrons failed the same check (1.6 eV off, no better than no change), and oxynitrides, the interface's own dipole and the other properties are unchecked.", "properties": {"barrier for holes": {"bar": "missed, with an error in a change of 0.63 eV, where 0.5 was allowed and predicting no change gives 1.03", "least_change_taken_as_resolved": "0.65 eV"}}, "failed": {"barrier for electrons": "an error in a change of 1.63 eV, against a bar of 0.50 and 1.60 for predicting no change"}}, "known_limit": "Against 12 measured cases on GaN and SiC, ten of this method's conduction edges were within about 0.8 eV, as often high as low. MgO's was about 3 eV too low, and that of an oxide of Al and Ti 1.5 eV too high. So a change in the barrier for electrons between insulators was no better than predicting none.", "caveats": ["By our own rule, a cell is partly crystallised if its cations' strongest Bragg peak is over half a perfect crystal's. Glassy ones have 0.15 to 0.4 of it, and some lie between.", "The hybrid's gaps of these glasses can miss those of real films by about 2 eV either way. Silica's is 9.9 eV against a measured 8.9 (Afanas'ev and Stesmans, 2000), and MgO's barriers on GaN are 2.3 eV for holes and 0.1 for electrons, against a measured 1.2 and 2.8 (Supardan and colleagues, 2019)."], "quench_ps": 13.8, "partly_crystallised": false, "strongest_bragg_peak_of_the_cations": 0.165, "barriers_ev": {"electrons": 0.906, "holes": 2.536}, "r2scan_gap_at_one_k_point_ev": 2.861, "largest_force_left_ev_angstrom": 0.083, "structure_from_learned_potential": {"lattice_angstrom": [[9.228, 5.328, 0.0], [-9.228, 5.328, 0.0], [0.0, 0.0, 44.012]], "sites_fractional": [["Si", 0.0003, 0.5023, 0.6213], ["Si", 0.1623, 0.8305, 0.622], ["Si", 0.9948, 0.9992, 0.6262], ["Si", 0.1693, 0.3372, 0.623], ["Si", 0.3278, 0.6668, 0.6194], ["Si", 0.3339, 0.1688, 0.6259], ["Si", 0.5022, 0.5083, 0.624], ["Si", 0.663, 0.8336, 0.6194], ["Si", 0.5045, 0.9982, 0.624], ["Si", 0.6649, 0.3326, 0.6236], ["Si", 0.8298, 0.6695, 0.6233], ["Si", 0.8412, 0.178, 0.6216], ["C", 0.1626, 0.6674, 0.6062], ["C", 0.3347, 0.0008, 0.6109], ["C", 0.165, 0.1659, 0.6108], ["C", 0.3347, 0.5015, 0.6083], ["C", 0.4968, 0.8331, 0.6069], ["C", 0.4987, 0.3366, 0.6102], ["C", 0.6663, 0.6679, 0.6072], ["C", 0.8334, 0.0045, 0.6091], ["C", 0.6679, 0.1675, 0.6088], ["C", 0.8321, 0.502, 0.6095], ["C", 0.9978, 0.8359, 0.6093], ["C", 0.0052, 0.3395, 0.6071], ["Si", 0.1654, 0.6666, 0.5644], ["Si", 0.3338, 0.0006, 0.5665], ["Si", 0.1663, 0.166, 0.5667], ["Si", 0.3338, 0.4997, 0.5653], ["Si", 0.4993, 0.8338, 0.5647], ["Si", 0.4994, 0.3339, 0.5664], ["Si", 0.6664, 0.6661, 0.565], ["Si", 0.8341, 0.0012, 0.5657], ["Si", 0.6665, 0.1665, 0.5657], ["Si", 0.8329, 0.5005, 0.5658], ["Si", 0.9995, 0.8341, 0.5659], ["Si", 0.001, 0.3344, 0.5648], ["C", 0.1667, 0.5, 0.5513], ["C", 0.3333, 0.8333, 0.5513], ["C", 0.1667, 1.0, 0.5513], ["C", 0.3333, 0.3333, 0.5513], ["C", 0.5, 0.6667, 0.5513], ["C", 0.5, 0.1667, 0.5513], ["C", 0.6667, 0.5, 0.5513], ["C", 0.8333, 0.8333, 0.5513], ["C", 0.6667, 1.0, 0.5513], ["C", 0.8333, 0.3333, 0.5513], ["C", 0.0, 0.6667, 0.5513], ["C", 0.0, 0.1667, 0.5513], ["Si", 0.1667, 0.5, 0.5082], ["Si", 0.3333, 0.8333, 0.5082], ["Si", 0.1667, 1.0, 0.5082], ["Si", 0.3333, 0.3333, 0.5082], ["Si", 0.5, 0.6667, 0.5082], ["Si", 0.5, 0.1667, 0.5082], ["Si", 0.6667, 0.5, 0.5082], ["Si", 0.8333, 0.8333, 0.5082], ["Si", 0.6667, 1.0, 0.5082], ["Si", 0.8333, 0.3333, 0.5082], ["Si", 0.0, 0.6667, 0.5082], ["Si", 0.0, 0.1667, 0.5082], ["C", 0.1667, 0.6667, 0.4939], ["C", 0.3333, 0.0, 0.4939], ["C", 0.1667, 0.1667, 0.4939], ["C", 0.3333, 0.5, 0.4939], ["C", 0.5, 0.8333, 0.4939], ["C", 0.5, 0.3333, 0.4939], ["C", 0.6667, 0.6667, 0.4939], ["C", 0.8333, 0.0, 0.4939], ["C", 0.6667, 0.1667, 0.4939], ["C", 0.8333, 0.5, 0.4939], ["C", 0.0, 0.8333, 0.4939], ["C", 0.0, 0.3333, 0.4939], ["Si", 0.1667, 0.6667, 0.451], ["Si", 0.3333, 0.0, 0.451], ["Si", 0.1667, 0.1667, 0.451], ["Si", 0.3333, 0.5, 0.451], ["Si", 0.5, 0.8333, 0.451], ["Si", 0.5, 0.3333, 0.451], ["Si", 0.6667, 0.6667, 0.451], ["Si", 0.8333, 0.0, 0.451], ["Si", 0.6667, 0.1667, 0.451], ["Si", 0.8333, 0.5, 0.451], ["Si", 0.0, 0.8333, 0.451], ["Si", 0.0, 0.3333, 0.451], ["C", 1.0, 0.5, 0.4368], ["C", 0.1667, 0.8333, 0.4368], ["C", 0.0, 0.0, 0.4368], ["C", 0.1667, 0.3333, 0.4368], ["C", 0.3333, 0.6667, 0.4368], ["C", 0.3333, 0.1667, 0.4368], ["C", 0.5, 0.5, 0.4368], ["C", 0.6667, 0.8333, 0.4368], ["C", 0.5, 1.0, 0.4368], ["C", 0.6667, 0.3333, 0.4368], ["C", 0.8333, 0.6667, 0.4368], ["C", 0.8333, 0.1667, 0.4368], ["Si", 1.0, 0.5, 0.3938], ["Si", 0.1667, 0.8333, 0.3938], ["Si", 0.0, 0.0, 0.3938], ["Si", 0.1667, 0.3333, 0.3938], ["Si", 0.3333, 0.6667, 0.3938], ["Si", 0.3333, 0.1667, 0.3938], ["Si", 0.5, 0.5, 0.3938], ["Si", 0.6667, 0.8333, 0.3938], ["Si", 0.5, 1.0, 0.3938], ["Si", 0.6667, 0.3333, 0.3938], ["Si", 0.8333, 0.6667, 0.3938], ["Si", 0.8333, 0.1667, 0.3938], ["C", 0.1667, 0.6667, 0.3795], ["C", 0.3333, 0.0, 0.3795], ["C", 0.1667, 0.1667, 0.3795], ["C", 0.3333, 0.5, 0.3795], ["C", 0.5, 0.8333, 0.3795], ["C", 0.5, 0.3333, 0.3795], ["C", 0.6667, 0.6667, 0.3795], ["C", 0.8333, 0.0, 0.3795], ["C", 0.6667, 0.1667, 0.3795], ["C", 0.8333, 0.5, 0.3795], ["C", 0.0, 0.8333, 0.3795], ["C", 0.0, 0.3333, 0.3795], ["H", 0.1667, 0.6667, 0.3552], ["H", 0.3333, 0.0, 0.3552], ["H", 0.1667, 0.1667, 0.3552], ["H", 0.3333, 0.5, 0.3552], ["H", 0.5, 0.8333, 0.3552], ["H", 0.5, 0.3333, 0.3552], ["H", 0.6667, 0.6667, 0.3552], ["H", 0.8333, 0.0, 0.3552], ["H", 0.6667, 0.1667, 0.3552], ["H", 0.8333, 0.5, 0.3552], ["H", 0.0, 0.8333, 0.3552], ["H", 0.0, 0.3333, 0.3552], ["Si", 0.9991, 0.4925, 0.001], ["Si", 0.1704, 0.837, 0.002], ["Si", 0.0058, 0.0046, 0.9993], ["Si", 0.1657, 0.3292, 0.0029], ["Si", 0.3336, 0.6658, 0.0005], ["Si", 0.3345, 0.1671, 0.0024], ["Si", 0.4964, 0.4962, 0.9963], ["Si", 0.6637, 0.835, 0.9965], ["Si", 0.4983, 0.0041, 0.0005], ["Si", 0.6674, 0.3366, 0.9983], ["Si", 0.8372, 0.6692, 0.9986], ["Si", 0.8357, 0.1684, 0.9974], ["C", 0.1655, 0.6653, 0.014], ["C", 0.3344, 0.0018, 0.0162], ["C", 0.1682, 0.1653, 0.0161], ["C", 0.3343, 0.4996, 0.0141], ["C", 0.5002, 0.8356, 0.0133], ["C", 0.5008, 0.3352, 0.0138], ["C", 0.6653, 0.6665, 0.011], ["C", 0.8335, 0.9995, 0.0119], ["C", 0.6686, 0.1687, 0.0128], ["C", 0.8353, 0.5014, 0.0135], ["C", 0.0015, 0.8358, 0.0141], ["C", 0.9991, 0.3297, 0.0155], ["Si", 0.1662, 0.6661, 0.0573], ["Si", 0.3337, 0.0005, 0.0582], ["Si", 0.1665, 0.1659, 0.0581], ["Si", 0.3343, 0.5002, 0.0571], ["Si", 0.5007, 0.8339, 0.0568], ["Si", 0.5005, 0.3345, 0.0569], ["Si", 0.6661, 0.6665, 0.0557], ["Si", 0.833, 0.9997, 0.056], ["Si", 0.6674, 0.1673, 0.0564], ["Si", 0.8334, 0.5003, 0.0567], ["Si", 0.9998, 0.8338, 0.0571], ["Si", 0.9991, 0.3323, 0.0577], ["C", 0.1667, 0.5, 0.0714], ["C", 0.3333, 0.8333, 0.0714], ["C", 0.1667, 1.0, 0.0714], ["C", 0.3333, 0.3333, 0.0714], ["C", 0.5, 0.6667, 0.0714], ["C", 0.5, 0.1667, 0.0714], ["C", 0.6667, 0.5, 0.0714], ["C", 0.8333, 0.8333, 0.0714], ["C", 0.6667, 1.0, 0.0714], ["C", 0.8333, 0.3333, 0.0714], ["C", 0.0, 0.6667, 0.0714], ["C", 0.0, 0.1667, 0.0714], ["Si", 0.1667, 0.5, 0.1144], ["Si", 0.3333, 0.8333, 0.1144], ["Si", 0.1667, 1.0, 0.1144], ["Si", 0.3333, 0.3333, 0.1144], ["Si", 0.5, 0.6667, 0.1144], ["Si", 0.5, 0.1667, 0.1144], ["Si", 0.6667, 0.5, 0.1144], ["Si", 0.8333, 0.8333, 0.1144], ["Si", 0.6667, 1.0, 0.1144], ["Si", 0.8333, 0.3333, 0.1144], ["Si", 0.0, 0.6667, 0.1144], ["Si", 0.0, 0.1667, 0.1144], ["C", 0.1667, 0.6667, 0.1287], ["C", 0.3333, 0.0, 0.1287], ["C", 0.1667, 0.1667, 0.1287], ["C", 0.3333, 0.5, 0.1287], ["C", 0.5, 0.8333, 0.1287], ["C", 0.5, 0.3333, 0.1287], ["C", 0.6667, 0.6667, 0.1287], ["C", 0.8333, 0.0, 0.1287], ["C", 0.6667, 0.1667, 0.1287], ["C", 0.8333, 0.5, 0.1287], ["C", 0.0, 0.8333, 0.1287], ["C", 0.0, 0.3333, 0.1287], ["Si", 0.1667, 0.6667, 0.1716], ["Si", 0.3333, 0.0, 0.1716], ["Si", 0.1667, 0.1667, 0.1716], ["Si", 0.3333, 0.5, 0.1716], ["Si", 0.5, 0.8333, 0.1716], ["Si", 0.5, 0.3333, 0.1716], ["Si", 0.6667, 0.6667, 0.1716], ["Si", 0.8333, 0.0, 0.1716], ["Si", 0.6667, 0.1667, 0.1716], ["Si", 0.8333, 0.5, 0.1716], ["Si", 0.0, 0.8333, 0.1716], ["Si", 0.0, 0.3333, 0.1716], ["C", 1.0, 0.5, 0.1858], ["C", 0.1667, 0.8333, 0.1858], ["C", 0.0, 0.0, 0.1858], ["C", 0.1667, 0.3333, 0.1858], ["C", 0.3333, 0.6667, 0.1858], ["C", 0.3333, 0.1667, 0.1858], ["C", 0.5, 0.5, 0.1858], ["C", 0.6667, 0.8333, 0.1858], ["C", 0.5, 1.0, 0.1858], ["C", 0.6667, 0.3333, 0.1858], ["C", 0.8333, 0.6667, 0.1858], ["C", 0.8333, 0.1667, 0.1858], ["Si", 1.0, 0.5, 0.2288], ["Si", 0.1667, 0.8333, 0.2288], ["Si", 0.0, 0.0, 0.2288], ["Si", 0.1667, 0.3333, 0.2288], ["Si", 0.3333, 0.6667, 0.2288], ["Si", 0.3333, 0.1667, 0.2288], ["Si", 0.5, 0.5, 0.2288], ["Si", 0.6667, 0.8333, 0.2288], ["Si", 0.5, 1.0, 0.2288], ["Si", 0.6667, 0.3333, 0.2288], ["Si", 0.8333, 0.6667, 0.2288], ["Si", 0.8333, 0.1667, 0.2288], ["C", 0.1667, 0.6667, 0.2432], ["C", 0.3333, 0.0, 0.2432], ["C", 0.1667, 0.1667, 0.2432], ["C", 0.3333, 0.5, 0.2432], ["C", 0.5, 0.8333, 0.2432], ["C", 0.5, 0.3333, 0.2432], ["C", 0.6667, 0.6667, 0.2432], ["C", 0.8333, 0.0, 0.2432], ["C", 0.6667, 0.1667, 0.2432], ["C", 0.8333, 0.5, 0.2432], ["C", 0.0, 0.8333, 0.2432], ["C", 0.0, 0.3333, 0.2432], ["H", 0.1667, 0.6667, 0.2675], ["H", 0.3333, 0.0, 0.2675], ["H", 0.1667, 0.1667, 0.2675], ["H", 0.3333, 0.5, 0.2675], ["H", 0.5, 0.8333, 0.2675], ["H", 0.5, 0.3333, 0.2675], ["H", 0.6667, 0.6667, 0.2675], ["H", 0.8333, 0.0, 0.2675], ["H", 0.6667, 0.1667, 0.2675], ["H", 0.8333, 0.5, 0.2675], ["H", 0.0, 0.8333, 0.2675], ["H", 0.0, 0.3333, 0.2675], ["Be", 0.876, 0.5478, 0.8276], ["Y", 0.2582, 0.0905, 0.7592], ["O", 0.5012, 0.3169, 0.8183], ["O", 0.3007, 0.0306, 0.8071], ["O", 0.8752, 0.616, 0.7205], ["O", 0.031, 0.0241, 0.9617], ["O", 0.3218, 0.1515, 0.9642], ["O", 0.0024, 0.6235, 0.8504], ["O", 0.1601, 0.3056, 0.9662], ["O", 0.0345, 0.8292, 0.9098], ["O", 0.6629, 0.3482, 0.962], ["Be", 0.2664, 0.051, 0.8428], ["O", 0.6785, 0.7665, 0.7057], ["Y", 0.0187, 0.224, 0.747], ["O", 0.1675, 0.1826, 0.7236], ["O", 0.6555, 0.8421, 0.9587], ["Y", 0.2791, 0.4742, 0.9322], ["O", 0.8773, 0.2108, 0.6587], ["O", 0.8162, 0.0056, 0.7372], ["O", 0.1702, 0.9101, 0.8602], ["O", 0.7626, 0.3829, 0.8258], ["O", 0.8609, 0.6865, 0.9615], ["Be", 0.8024, 0.9806, 0.8577], ["O", 0.3991, 0.3308, 0.7656], ["O", 0.1429, 0.4419, 0.777], ["Y", 0.6217, 0.0534, 0.7593], ["O", 0.6577, 0.8237, 0.8498], ["Be", 0.4611, 0.0699, 0.8891], ["Y", 0.143, 0.786, 0.8093], ["O", 0.7816, 0.1161, 0.8681], ["Y", 0.1714, 0.569, 0.8664], ["Y", 0.4694, 0.1061, 0.6973], ["Be", 0.5327, 0.3196, 0.7474], ["O", 0.0151, 0.502, 0.6596], ["O", 0.7337, 0.6859, 0.8991], ["Y", 0.8476, 0.2323, 0.8259], ["O", 0.0977, 0.1398, 0.7865], ["O", 0.9527, 0.5619, 0.7923], ["Be", 0.2687, 0.8196, 0.7308], ["Y", 0.0882, 0.2113, 0.8825], ["O", 0.0286, 0.3787, 0.7091], ["O", 0.4694, 0.0062, 0.9635], ["O", 0.0465, 0.3622, 0.9127], ["O", 0.7421, 0.5979, 0.8347], ["O", 0.2523, 0.2011, 0.8491], ["O", 0.4332, 0.113, 0.8552], ["Be", 0.4752, 0.1461, 0.8167], ["O", 0.7013, 0.1679, 0.7118], ["O", 0.9739, 0.9828, 0.6635], ["O", 0.4568, 0.8892, 0.725], ["O", 0.2999, 0.7114, 0.8265], ["Y", 0.5608, 0.6005, 0.8686], ["O", 0.1686, 0.3497, 0.6604], ["Be", 0.5208, 0.4249, 0.7898], ["Y", 0.5138, 0.3125, 0.927], ["Y", 0.4508, 0.7337, 0.6932], ["Y", 0.3609, 0.6605, 0.7741], ["O", 0.5226, 0.9877, 0.6611], ["O", 0.4794, 0.5483, 0.8034], ["Y", 0.8005, 0.4023, 0.6991], ["Y", 0.0121, 0.8267, 0.6942], ["O", 0.2421, 0.7751, 0.7659], ["O", 0.0841, 0.3496, 0.8419], ["O", 0.4858, 0.1498, 0.7507], ["Be", 0.6754, 0.6904, 0.6729], ["O", 0.1903, 0.8522, 0.9645], ["Y", 0.4441, 0.8448, 0.9307], ["O", 0.5956, 0.1026, 0.8087], ["O", 0.856, 0.3075, 0.7749], ["O", 0.2276, 0.6914, 0.9095], ["O", 0.5426, 0.3445, 0.7119], ["O", 0.6787, 0.4511, 0.7681], ["O", 0.3026, 0.6672, 0.6559], ["O", 0.3264, 0.5399, 0.7222], ["O", 0.3443, 0.5272, 0.884], ["O", 0.5135, 0.5404, 0.6617], ["Be", 0.1866, 0.9177, 0.8953], ["O", 0.972, 0.8657, 0.8135], ["Be", 0.4259, 0.2632, 0.8538], ["Y", 0.7643, 0.0214, 0.6876], ["O", 0.8525, 0.1862, 0.9606], ["Be", 0.7547, 0.8353, 0.7358], ["Be", 0.7866, 0.4134, 0.7873], ["O", 0.3347, 0.6619, 0.9633], ["Be", 0.0066, 0.4578, 0.7799], ["O", 0.6522, 0.8217, 0.6564], ["Be", 0.6442, 0.4186, 0.84], ["Be", 0.0295, 0.3534, 0.6728], ["Be", 0.9895, 0.0166, 0.8079], ["Be", 0.3198, 0.0064, 0.9509], ["O", 0.3297, 0.0066, 0.9141], ["O", 0.4752, 0.4779, 0.9589], ["O", 0.5692, 0.8458, 0.7865], ["Y", 0.5116, 0.9052, 0.8359], ["O", 0.1413, 0.7958, 0.659], ["Y", 0.345, 0.3507, 0.6965], ["O", 0.8125, 0.6763, 0.6606], ["Y", 0.717, 0.7649, 0.8036], ["Y", 0.9251, 0.783, 0.8646], ["Y", 0.2528, 0.3404, 0.8106], ["Be", 0.7829, 0.604, 0.7483], ["Be", 0.1623, 0.6633, 0.6712], ["O", 0.3413, 0.1753, 0.6632], ["O", 0.5454, 0.3888, 0.8727], ["Be", 0.1738, 0.5245, 0.7157], ["O", 0.2464, 0.2454, 0.9179], ["O", 0.6665, 0.3222, 0.66], ["Y", 0.0438, 0.6662, 0.9368], ["O", 0.003, 0.4735, 0.9634], ["O", 0.8607, 0.0289, 0.8203], ["O", 0.2252, 0.9385, 0.7194], ["O", 0.7799, 0.7423, 0.7581], ["O", 0.6085, 0.1968, 0.9035], ["Be", 0.9632, 0.325, 0.9443], ["Y", 0.8466, 0.8536, 0.9317], ["Be", 0.1818, 0.1759, 0.9504], ["O", 0.1915, 0.6739, 0.7068], ["O", 0.5206, 0.9496, 0.8863], ["O", 0.9181, 0.9819, 0.8816], ["Be", 0.6678, 0.1077, 0.8899]]}, "structure_after_r2scan": {"lattice_angstrom": [[9.228, 5.328, 0.0], [-9.228, 5.328, 0.0], [0.0, 0.0, 44.012]], "sites_fractional": [["Si", 0.9999, 0.5007, 0.6214], ["Si", 0.1621, 0.829, 0.6222], ["Si", 0.9952, 0.9977, 0.626], ["Si", 0.1685, 0.3355, 0.6229], ["Si", 0.3281, 0.6664, 0.6197], ["Si", 0.3335, 0.1672, 0.6257], ["Si", 0.5014, 0.5066, 0.624], ["Si", 0.6624, 0.8321, 0.6198], ["Si", 0.5047, 0.9979, 0.6241], ["Si", 0.6644, 0.3314, 0.6237], ["Si", 0.8294, 0.668, 0.6233], ["Si", 0.84, 0.1759, 0.6216], ["C", 0.1627, 0.6663, 0.6064], ["C", 0.3342, 0.9994, 0.611], ["C", 0.1649, 0.165, 0.6107], ["C", 0.334, 0.5007, 0.6084], ["C", 0.4969, 0.8324, 0.6071], ["C", 0.4986, 0.3355, 0.6102], ["C", 0.6659, 0.667, 0.6074], ["C", 0.8328, 0.0028, 0.6093], ["C", 0.6677, 0.167, 0.6087], ["C", 0.8317, 0.5008, 0.6096], ["C", 0.9979, 0.8343, 0.6093], ["C", 0.0042, 0.3376, 0.6072], ["Si", 0.1654, 0.6664, 0.5645], ["Si", 0.3337, 0.0001, 0.5665], ["Si", 0.1662, 0.1658, 0.5666], ["Si", 0.3337, 0.4996, 0.5654], ["Si", 0.4993, 0.8336, 0.5648], ["Si", 0.4994, 0.3339, 0.5665], ["Si", 0.6663, 0.6659, 0.5651], ["Si", 0.8339, 0.0008, 0.5658], ["Si", 0.6665, 0.1664, 0.5658], ["Si", 0.833, 0.5003, 0.5659], ["Si", 0.9995, 0.8338, 0.566], ["Si", 0.0009, 0.3342, 0.5649], ["C", 0.1667, 0.5, 0.5513], ["C", 0.3333, 0.8333, 0.5513], ["C", 0.1667, 1.0, 0.5513], ["C", 0.3333, 0.3333, 0.5513], ["C", 0.5, 0.6667, 0.5513], ["C", 0.5, 0.1667, 0.5513], ["C", 0.6667, 0.5, 0.5513], ["C", 0.8333, 0.8333, 0.5513], ["C", 0.6667, 1.0, 0.5513], ["C", 0.8333, 0.3333, 0.5513], ["C", 0.0, 0.6667, 0.5513], ["C", 0.0, 0.1667, 0.5513], ["Si", 0.1667, 0.5, 0.5082], ["Si", 0.3333, 0.8333, 0.5082], ["Si", 0.1667, 1.0, 0.5082], ["Si", 0.3333, 0.3333, 0.5082], ["Si", 0.5, 0.6667, 0.5082], ["Si", 0.5, 0.1667, 0.5082], ["Si", 0.6667, 0.5, 0.5082], ["Si", 0.8333, 0.8333, 0.5082], ["Si", 0.6667, 1.0, 0.5082], ["Si", 0.8333, 0.3333, 0.5082], ["Si", 0.0, 0.6667, 0.5082], ["Si", 0.0, 0.1667, 0.5082], ["C", 0.1667, 0.6667, 0.4939], ["C", 0.3333, 0.0, 0.4939], ["C", 0.1667, 0.1667, 0.4939], ["C", 0.3333, 0.5, 0.4939], ["C", 0.5, 0.8333, 0.4939], ["C", 0.5, 0.3333, 0.4939], ["C", 0.6667, 0.6667, 0.4939], ["C", 0.8333, 0.0, 0.4939], ["C", 0.6667, 0.1667, 0.4939], ["C", 0.8333, 0.5, 0.4939], ["C", 0.0, 0.8333, 0.4939], ["C", 0.0, 0.3333, 0.4939], ["Si", 0.1667, 0.6667, 0.451], ["Si", 0.3333, 0.0, 0.451], ["Si", 0.1667, 0.1667, 0.451], ["Si", 0.3333, 0.5, 0.451], ["Si", 0.5, 0.8333, 0.451], ["Si", 0.5, 0.3333, 0.451], ["Si", 0.6667, 0.6667, 0.451], ["Si", 0.8333, 0.0, 0.451], ["Si", 0.6667, 0.1667, 0.451], ["Si", 0.8333, 0.5, 0.451], ["Si", 0.0, 0.8333, 0.451], ["Si", 0.0, 0.3333, 0.451], ["C", 1.0, 0.5, 0.4368], ["C", 0.1667, 0.8333, 0.4368], ["C", 0.0, 0.0, 0.4368], ["C", 0.1667, 0.3333, 0.4368], ["C", 0.3333, 0.6667, 0.4368], ["C", 0.3333, 0.1667, 0.4368], ["C", 0.5, 0.5, 0.4368], ["C", 0.6667, 0.8333, 0.4368], ["C", 0.5, 1.0, 0.4368], ["C", 0.6667, 0.3333, 0.4368], ["C", 0.8333, 0.6667, 0.4368], ["C", 0.8333, 0.1667, 0.4368], ["Si", 1.0, 0.5, 0.3938], ["Si", 0.1667, 0.8333, 0.3938], ["Si", 0.0, 0.0, 0.3938], ["Si", 0.1667, 0.3333, 0.3938], ["Si", 0.3333, 0.6667, 0.3938], ["Si", 0.3333, 0.1667, 0.3938], ["Si", 0.5, 0.5, 0.3938], ["Si", 0.6667, 0.8333, 0.3938], ["Si", 0.5, 1.0, 0.3938], ["Si", 0.6667, 0.3333, 0.3938], ["Si", 0.8333, 0.6667, 0.3938], ["Si", 0.8333, 0.1667, 0.3938], ["C", 0.1667, 0.6667, 0.3795], ["C", 0.3333, 0.0, 0.3795], ["C", 0.1667, 0.1667, 0.3795], ["C", 0.3333, 0.5, 0.3795], ["C", 0.5, 0.8333, 0.3795], ["C", 0.5, 0.3333, 0.3795], ["C", 0.6667, 0.6667, 0.3795], ["C", 0.8333, 0.0, 0.3795], ["C", 0.6667, 0.1667, 0.3795], ["C", 0.8333, 0.5, 0.3795], ["C", 0.0, 0.8333, 0.3795], ["C", 0.0, 0.3333, 0.3795], ["H", 0.1667, 0.6667, 0.3552], ["H", 0.3333, 0.0, 0.3552], ["H", 0.1667, 0.1667, 0.3552], ["H", 0.3333, 0.5, 0.3552], ["H", 0.5, 0.8333, 0.3552], ["H", 0.5, 0.3333, 0.3552], ["H", 0.6667, 0.6667, 0.3552], ["H", 0.8333, 0.0, 0.3552], ["H", 0.6667, 0.1667, 0.3552], ["H", 0.8333, 0.5, 0.3552], ["H", 0.0, 0.8333, 0.3552], ["H", 0.0, 0.3333, 0.3552], ["Si", 0.9998, 0.4922, 0.0013], ["Si", 0.1692, 0.8347, 0.0018], ["Si", 0.0052, 0.0031, 0.9996], ["Si", 0.1648, 0.3276, 0.0032], ["Si", 0.3325, 0.6649, 0.9999], ["Si", 0.3341, 0.1645, 0.0025], ["Si", 0.498, 0.4944, 0.9975], ["Si", 0.6641, 0.8333, 0.9968], ["Si", 0.4978, 0.0003, 0.9997], ["Si", 0.6675, 0.3343, 0.9984], ["Si", 0.8356, 0.6685, 0.9995], ["Si", 0.8367, 0.168, 0.9971], ["C", 0.1657, 0.6645, 0.0141], ["C", 0.3344, 0.9996, 0.0159], ["C", 0.1685, 0.1643, 0.0161], ["C", 0.334, 0.4988, 0.0138], ["C", 0.4997, 0.8333, 0.0131], ["C", 0.5007, 0.3325, 0.0141], ["C", 0.6649, 0.6652, 0.0118], ["C", 0.8337, 0.9989, 0.012], ["C", 0.6682, 0.1663, 0.0123], ["C", 0.8349, 0.5002, 0.0135], ["C", 0.0015, 0.8347, 0.0143], ["C", 0.9991, 0.329, 0.0156], ["Si", 0.1663, 0.6661, 0.0572], ["Si", 0.3337, 0.0, 0.058], ["Si", 0.1667, 0.1657, 0.0582], ["Si", 0.3341, 0.5001, 0.057], ["Si", 0.5004, 0.8335, 0.0565], ["Si", 0.5003, 0.3336, 0.057], ["Si", 0.6659, 0.6663, 0.056], ["Si", 0.833, 0.9997, 0.056], ["Si", 0.6672, 0.1665, 0.0561], ["Si", 0.8333, 0.4999, 0.0567], ["Si", 1.0, 0.8338, 0.0572], ["Si", 0.999, 0.3321, 0.0577], ["C", 0.1667, 0.5, 0.0714], ["C", 0.3333, 0.8333, 0.0714], ["C", 0.1667, 1.0, 0.0714], ["C", 0.3333, 0.3333, 0.0714], ["C", 0.5, 0.6667, 0.0714], ["C", 0.5, 0.1667, 0.0714], ["C", 0.6667, 0.5, 0.0714], ["C", 0.8333, 0.8333, 0.0714], ["C", 0.6667, 1.0, 0.0714], ["C", 0.8333, 0.3333, 0.0714], ["C", 0.0, 0.6667, 0.0714], ["C", 0.0, 0.1667, 0.0714], ["Si", 0.1667, 0.5, 0.1144], ["Si", 0.3333, 0.8333, 0.1144], ["Si", 0.1667, 1.0, 0.1144], ["Si", 0.3333, 0.3333, 0.1144], ["Si", 0.5, 0.6667, 0.1144], ["Si", 0.5, 0.1667, 0.1144], ["Si", 0.6667, 0.5, 0.1144], ["Si", 0.8333, 0.8333, 0.1144], ["Si", 0.6667, 1.0, 0.1144], ["Si", 0.8333, 0.3333, 0.1144], ["Si", 0.0, 0.6667, 0.1144], ["Si", 0.0, 0.1667, 0.1144], ["C", 0.1667, 0.6667, 0.1287], ["C", 0.3333, 0.0, 0.1287], ["C", 0.1667, 0.1667, 0.1287], ["C", 0.3333, 0.5, 0.1287], ["C", 0.5, 0.8333, 0.1287], ["C", 0.5, 0.3333, 0.1287], ["C", 0.6667, 0.6667, 0.1287], ["C", 0.8333, 0.0, 0.1287], ["C", 0.6667, 0.1667, 0.1287], ["C", 0.8333, 0.5, 0.1287], ["C", 0.0, 0.8333, 0.1287], ["C", 0.0, 0.3333, 0.1287], ["Si", 0.1667, 0.6667, 0.1716], ["Si", 0.3333, 0.0, 0.1716], ["Si", 0.1667, 0.1667, 0.1716], ["Si", 0.3333, 0.5, 0.1716], ["Si", 0.5, 0.8333, 0.1716], ["Si", 0.5, 0.3333, 0.1716], ["Si", 0.6667, 0.6667, 0.1716], ["Si", 0.8333, 0.0, 0.1716], ["Si", 0.6667, 0.1667, 0.1716], ["Si", 0.8333, 0.5, 0.1716], ["Si", 0.0, 0.8333, 0.1716], ["Si", 0.0, 0.3333, 0.1716], ["C", 1.0, 0.5, 0.1858], ["C", 0.1667, 0.8333, 0.1858], ["C", 0.0, 0.0, 0.1858], ["C", 0.1667, 0.3333, 0.1858], ["C", 0.3333, 0.6667, 0.1858], ["C", 0.3333, 0.1667, 0.1858], ["C", 0.5, 0.5, 0.1858], ["C", 0.6667, 0.8333, 0.1858], ["C", 0.5, 1.0, 0.1858], ["C", 0.6667, 0.3333, 0.1858], ["C", 0.8333, 0.6667, 0.1858], ["C", 0.8333, 0.1667, 0.1858], ["Si", 1.0, 0.5, 0.2288], ["Si", 0.1667, 0.8333, 0.2288], ["Si", 0.0, 0.0, 0.2288], ["Si", 0.1667, 0.3333, 0.2288], ["Si", 0.3333, 0.6667, 0.2288], ["Si", 0.3333, 0.1667, 0.2288], ["Si", 0.5, 0.5, 0.2288], ["Si", 0.6667, 0.8333, 0.2288], ["Si", 0.5, 1.0, 0.2288], ["Si", 0.6667, 0.3333, 0.2288], ["Si", 0.8333, 0.6667, 0.2288], ["Si", 0.8333, 0.1667, 0.2288], ["C", 0.1667, 0.6667, 0.2432], ["C", 0.3333, 0.0, 0.2432], ["C", 0.1667, 0.1667, 0.2432], ["C", 0.3333, 0.5, 0.2432], ["C", 0.5, 0.8333, 0.2432], ["C", 0.5, 0.3333, 0.2432], ["C", 0.6667, 0.6667, 0.2432], ["C", 0.8333, 0.0, 0.2432], ["C", 0.6667, 0.1667, 0.2432], ["C", 0.8333, 0.5, 0.2432], ["C", 0.0, 0.8333, 0.2432], ["C", 0.0, 0.3333, 0.2432], ["H", 0.1667, 0.6667, 0.2675], ["H", 0.3333, 0.0, 0.2675], ["H", 0.1667, 0.1667, 0.2675], ["H", 0.3333, 0.5, 0.2675], ["H", 0.5, 0.8333, 0.2675], ["H", 0.5, 0.3333, 0.2675], ["H", 0.6667, 0.6667, 0.2675], ["H", 0.8333, 0.0, 0.2675], ["H", 0.6667, 0.1667, 0.2675], ["H", 0.8333, 0.5, 0.2675], ["H", 0.0, 0.8333, 0.2675], ["H", 0.0, 0.3333, 0.2675], ["Be", 0.868, 0.5396, 0.8286], ["Y", 0.2535, 0.0787, 0.7598], ["O", 0.4932, 0.3117, 0.8191], ["O", 0.2979, 0.0223, 0.8078], ["O", 0.8701, 0.6084, 0.7208], ["O", 0.0306, 0.0223, 0.962], ["O", 0.3197, 0.1469, 0.9641], ["O", 0.9953, 0.611, 0.851], ["O", 0.1559, 0.3016, 0.9664], ["O", 0.0328, 0.8315, 0.9103], ["O", 0.663, 0.3439, 0.962], ["Be", 0.2613, 0.0394, 0.8439], ["O", 0.6742, 0.7586, 0.7062], ["Y", 0.0175, 0.2157, 0.7467], ["O", 0.1646, 0.1725, 0.7236], ["O", 0.6594, 0.8384, 0.9593], ["Y", 0.2949, 0.4698, 0.9348], ["O", 0.8741, 0.2065, 0.659], ["O", 0.811, 0.0009, 0.7371], ["O", 0.172, 0.8925, 0.8599], ["O", 0.7523, 0.3757, 0.8267], ["O", 0.8557, 0.6872, 0.9624], ["Be", 0.8041, 0.9814, 0.858], ["O", 0.3915, 0.3198, 0.7665], ["O", 0.1327, 0.4311, 0.778], ["Y", 0.6191, 0.0493, 0.76], ["O", 0.6609, 0.8232, 0.8498], ["Be", 0.4628, 0.0707, 0.8888], ["Y", 0.1375, 0.7762, 0.8103], ["O", 0.7939, 0.1235, 0.8699], ["Y", 0.1679, 0.5692, 0.8689], ["Y", 0.4657, 0.1025, 0.6973], ["Be", 0.5245, 0.3119, 0.7478], ["O", 0.0146, 0.499, 0.6598], ["O", 0.7393, 0.6801, 0.9], ["Y", 0.8497, 0.235, 0.8272], ["O", 0.093, 0.13, 0.7862], ["O", 0.9447, 0.5521, 0.793], ["Be", 0.2655, 0.812, 0.7308], ["Y", 0.0798, 0.2037, 0.8834], ["O", 0.0236, 0.3712, 0.7091], ["O", 0.4662, 0.9959, 0.9627], ["O", 0.0639, 0.3788, 0.9128], ["O", 0.7368, 0.5923, 0.8359], ["O", 0.2407, 0.1892, 0.8496], ["O", 0.4281, 0.1125, 0.8559], ["Be", 0.4711, 0.14, 0.8182], ["O", 0.6965, 0.1654, 0.7125], ["O", 0.9758, 0.9795, 0.6633], ["O", 0.4549, 0.8804, 0.7255], ["O", 0.2943, 0.7003, 0.8267], ["Y", 0.5642, 0.6075, 0.8719], ["O", 0.166, 0.3459, 0.6604], ["Be", 0.5144, 0.4171, 0.79], ["Y", 0.5093, 0.2994, 0.9279], ["Y", 0.4464, 0.7216, 0.694], ["Y", 0.3538, 0.6528, 0.7748], ["O", 0.525, 0.9894, 0.6612], ["O", 0.474, 0.5412, 0.803], ["Y", 0.8, 0.3989, 0.6986], ["Y", 0.0096, 0.8244, 0.6938], ["O", 0.2368, 0.768, 0.7662], ["O", 0.0935, 0.3526, 0.8444], ["O", 0.482, 0.1433, 0.7513], ["Be", 0.6736, 0.6868, 0.6728], ["O", 0.1852, 0.8461, 0.9642], ["Y", 0.4274, 0.8321, 0.9271], ["O", 0.5922, 0.0965, 0.8102], ["O", 0.8456, 0.2993, 0.7754], ["O", 0.2057, 0.7284, 0.9051], ["O", 0.5329, 0.336, 0.7124], ["O", 0.6715, 0.4467, 0.7688], ["O", 0.3034, 0.667, 0.6563], ["O", 0.318, 0.5279, 0.7226], ["O", 0.3807, 0.6093, 0.8938], ["O", 0.5111, 0.5366, 0.6619], ["Be", 0.1903, 0.8767, 0.8962], ["O", 0.9665, 0.8592, 0.8143], ["Be", 0.4148, 0.2574, 0.8544], ["Y", 0.7535, 0.018, 0.6877], ["O", 0.8599, 0.1891, 0.9603], ["Be", 0.7517, 0.831, 0.7358], ["Be", 0.7777, 0.4059, 0.7879], ["O", 0.3286, 0.659, 0.9624], ["Be", 0.9964, 0.4479, 0.7796], ["O", 0.6499, 0.818, 0.6568], ["Be", 0.6343, 0.4151, 0.8405], ["Be", 0.0263, 0.3487, 0.6725], ["Be", 0.9865, 0.0109, 0.8084], ["Be", 0.3179, 0.9993, 0.9508], ["O", 0.3347, 0.0054, 0.9142], ["O", 0.4786, 0.4726, 0.9601], ["O", 0.5645, 0.8383, 0.7873], ["Y", 0.5065, 0.8946, 0.8355], ["O", 0.1402, 0.793, 0.6593], ["Y", 0.3384, 0.342, 0.6958], ["O", 0.8112, 0.6735, 0.6607], ["Y", 0.7109, 0.7528, 0.804], ["Y", 0.9277, 0.7816, 0.8656], ["Y", 0.2478, 0.3294, 0.8105], ["Be", 0.7778, 0.5986, 0.7484], ["Be", 0.1613, 0.6603, 0.6712], ["O", 0.3389, 0.1713, 0.663], ["O", 0.5283, 0.3872, 0.8734], ["Be", 0.1679, 0.5164, 0.7156], ["O", 0.2462, 0.2456, 0.918], ["O", 0.6641, 0.3199, 0.6602], ["Y", 0.0227, 0.6603, 0.9377], ["O", 0.006, 0.4753, 0.9638], ["O", 0.867, 0.0352, 0.822], ["O", 0.2228, 0.931, 0.7195], ["O", 0.7788, 0.7392, 0.7583], ["O", 0.6126, 0.202, 0.9021], ["Be", 0.9768, 0.3313, 0.9453], ["Y", 0.847, 0.8565, 0.9321], ["Be", 0.1798, 0.171, 0.9508], ["O", 0.1886, 0.6668, 0.707], ["O", 0.5264, 0.9553, 0.885], ["O", 0.9122, 0.9757, 0.8826], ["Be", 0.6713, 0.1102, 0.8897]]}, "definitions": "The barrier for holes is the channel's valence edge less the insulator's, and that for electrons is the insulator's conduction edge less the channel's. By our own rule, the glass's valence edge passes over one filled level for every 20 anions, which in oxides usually puts it 0.2 to 0.7 eV under the highest, and with nitrogen can put it further. Its conduction edge passes over up to as many empty levels that are spread over fewer than ten atoms.", "run_times": ["r²SCAN and HSE06 on the channel's crystal (8 atoms): 8 s on 16 vCPUs (Intel Xeon).", "melt, quench and vibrations of the glass with PET-MAD, 6 runs (117 atoms): 1,626 to 2,444 s each on 4 vCPUs (AMD EPYC).", "r²SCAN relaxation of the glass in the DFT code, 6 runs (117 atoms): 111 to 686 s each on 16 vCPUs (AMD EPYC, Intel Xeon).", "levels of the glass in the DFT code, once with HSE06 and twice with dielectric-dependent PBE0, 6 runs (117 atoms): 167 to 436 s each on 16 vCPUs (AMD EPYC, Intel Xeon).", "melt and quench of the insulator on the channel with PET-MAD, 10 runs (288 atoms): 815 to 1,579 s each on 16 vCPUs (AMD EPYC, Intel Xeon).", "r²SCAN relaxation of the stack in the DFT code, 10 runs (384 atoms): 154 to 683 s each on 16 vCPUs (AMD EPYC, Intel Xeon)."]}